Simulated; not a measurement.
{"formula": "Pd3Te", "space_group": "Fm-3m", "property": "phonon-limited electrical resistivity", "method": {"name": "An attempt at harmonic phonons and their coupling to the electrons by linear response in PBEsol, with spin–orbit coupling", "program": "dft", "known_error": "In our tests on 16 heavy metals it gave 0.6 to 1.3 times the measured resistivities, and typically 0.85 times."}, "notes": ["The second relaxation has no spin–orbit coupling.", "It's in PBEsol since we don't run r²SCAN's linear response with spin–orbit coupling."], "caution": "The crystal's structure or ground state is in some doubt; see the notes after the results.", "structure": {"cell": {"a": 6.456}, "sites": [["Pd", "4a", 0, 0, 0], ["Pd", "8c", 0.25, 0.25, 0.25], ["Te", "4b", 0.5, 0.5, 0.5]], "relaxed_in": "r²SCAN", "starting_structure": "a calculated one from the Alexandria database"}, "values": {"resistivity_300K_microohm_cm": null}, "ground_state": {"method": "r²SCAN", "program": "dft", "energy_above_hull_meV_per_atom": 60, "magnetic_order": "none"}, "notes_on_the_results": {"notes": ["No value is given. In PBEsol it has an imaginary harmonic phonon, of 4.8i meV at q = (0.67, 0.67, 0) in the reciprocal axes of the cell that is given. The crystal may distort, or be held by its atoms' own motion, or the functional may be wrong. A mode this small can also come from too few k-points. In that phonon, Pd has 80% of the atoms' mean square displacement and Te 20%. Of the mean square motion between Pd and its nearest neighbours (Pd and Te), nearly all is across the bonds. For the linear response, the crystal was first relaxed again in PBEsol, where its volume is 2.9% smaller.", "The remaining notes are on the crystal's structure and ground state.", "Another structure of this formula, one from Alexandria in space group I-4, lies 24 meV per atom below the crystal."]}, "run_times": {"this_property": ["PBEsol single point (4 atoms, 5×5×5 k-mesh): 4 s on 4 vCPUs (Intel Xeon).", "PBEsol relaxation, 2 runs (4 atoms): 7 s (8×8×8 k-mesh, 5 steps) and 12 s (15×15×15 k-mesh, 4 steps) on 4 vCPUs (Intel Xeon).", "PBEsol+SOC DFPT electron–phonon coupling with its ground state, Boltzmann resistivity and Eliashberg equations, stopped early after an imaginary phonon (4 atoms, 9×9×9 k-mesh, 3×3×3 q-mesh): 2.4 min on 60 vCPUs (Intel Xeon).", "Together these used 2.4 vCPU-hours."]}}